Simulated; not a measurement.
{"formula": "Na2RaCoV2O8", "space_group": "P-3", "property": "band gap", "method": {"name": "HSE06, without phonons or spin–orbit coupling, but for the values that name the coupling", "program": "dft", "known_error": "In our tests on 44 magnetic insulators of 3d metals, HSE06 missed the measured gap, mostly an edge of absorption, by 0.7 eV on average, and was usually too wide."}, "notes": ["The least direct gap is taken within one spin.", "Excitations within a partly filled d shell can absorb light far below this gap.", "That is with the moments along c, and is only an estimate, since a magnet's band edges may be other states in the two methods.", "The remaining notes are on the crystal's structure and ground state.", "Nearly all the compounds of Ra from which the hull is built are copies of like elements' compounds, so a missing competing phase is likelier than usual.", "r²SCAN+U can choose the wrong magnetic order, or give one to a crystal that really has none.", "With a U, an order of the d orbitals can distort a crystal far more than it really does."], "caution": "The crystal's structure or ground state is in some doubt; see the notes after the results.", "structure": {"cell": {"a": 5.543, "c": 7.161}, "sites": [["Na", "2d", "1/3", "2/3", 0.3282], ["Ra", "1a", 0, 0, 0], ["Co", "1b", 0, 0, 0.5], ["V", "2d", "1/3", "2/3", 0.7566], ["O", "2d", "1/3", "2/3", 0.9924], ["O", "6g", 0.0989, 0.3401, 0.6745]], "relaxed_in": "r²SCAN+U (U = 2.3 eV on Co and 1 eV on V)", "starting_structure": "a guess, made by putting other elements into another crystal's structure, with its cell estimated from like compounds, by learned potentials and a fit to DFT's volumes"}, "values": {"band_gap_eV": 3.72, "gap_type": "indirect", "valence_top_at": "L", "conduction_bottom_at": "Γ", "least_direct_gap_eV": 3.98, "least_direct_gap_at": "Γ", "band_gap_with_spin_orbit_eV": 3.72, "sizes_of_the_largest_moments_within_atomic_spheres_μB": {"Co": 2.64}}, "ground_state": {"method": "r²SCAN+U", "program": "dft", "energy_above_hull_meV_per_atom": 0, "band_gap_eV": 2.84, "band_gap_with_spin_orbit_eV": 2.83, "magnetic_order": "ferromagnetic", "kind_of_order_is_decided_in_this_method": false}, "notes_on_the_results": {"notes": ["Both edges belong to the minority spin.", "Spin–orbit coupling doesn't change the gap in r²SCAN+U on this structure, and so is taken not to change HSE06's.", "The remaining notes are on the crystal's structure and ground state.", "The crystal's relaxation began in space group P-3m1 with 14 atoms in the primitive cell, and didn't keep that symmetry.", "The magnetic order is undecided, since the lowest states are too close to rank with confidence.", "The gap depends on the order: in r²SCAN+U and on the same k-points, another state, with opposed spins and no net moment, has a gap that is 0.06 eV wider."]}, "run_times": {"this_property": ["HSE06 single point with band energies (14 atoms, 48 k-points, bands at 5 k-points, spin-polarised): 79 s on 32 vCPUs (Intel Xeon)."]}}